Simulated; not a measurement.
{"formula": "EuBi2S4", "space_group": "Pnma", "property": "magnetic ground state among collinear orders", "method": {"name": "r²SCAN", "program": "dft", "known_error": "On compounds whose moments are Eu's in our tests, it told rightly whether a magnet has a net moment or is an antiferromagnet in 40 of 65, gave a net moment to 25 of the 51 antiferromagnets, and gave moments to all 6 that have no magnetic order. Its competing phases and elements may have used one too. Put on one zero, their energies agreed within 0.13 meV per atom in nine of ten, but about one magnetic run in fifty ended in another state."}, "notes": ["The moments are spins alone, and a site's is that within a sphere whose radius is about 0.4 of its atom's shortest bond.", "The values with spin–orbit coupling rest on a further run, with no atom moved and the spins started along c. All the others leave it out.", "r²SCAN can make the volume of a compound of divalent Eu 5% too small.", "r²SCAN puts europium's filled 4f states too high, so the real gap may be much wider than r²SCAN's."], "caution": "Some of these results are doubtful; see the notes after them.", "structure": {"cell": {"a": 11.653, "b": 4.082, "c": 14.579}, "sites": [["Eu", "4c", 0.2319, 0.25, 0.1533], ["Bi", "4c", 0.3878, 0.25, 0.405], ["Bi", "4c", 0.4356, 0.25, 0.8916], ["S", "4c", 0.1755, 0.25, 0.514], ["S", "4c", 0.2409, 0.25, 0.8005], ["S", "4c", 0.4448, 0.25, 0.59], ["S", "4c", 0.4847, 0.25, 0.2118]], "relaxed_in": "r²SCAN", "starting_structure": "a calculated one from the Materials Project"}, "values": {"magnetic_order": "ferromagnetic", "kind_of_order_is_decided_in_this_method": false, "net_moment_μB_per_formula_unit": 7.0, "magnetisation_T": 0.47, "site_moments_μB": {"Eu": 6.81}, "with_spin_orbit": {"sizes_of_spin_moments_μB": {"Eu": 6.7}, "net_spin_moment_μB_per_formula_unit": 6.82}, "without_it_on_the_same_k_points": {"sizes_of_spin_moments_μB": {"Eu": 6.8}, "net_spin_moment_μB_per_formula_unit": 7.0}, "list_of_orders": [{"order": "parallel spins", "energy_meV_per_magnetic_atom": 0}, {"order": "spins opposed in none of the Eu–Eu pairs at 6.47 Å and all at 7.30 Å", "energy_meV_per_magnetic_atom": 0.2}, {"order": "spins opposed in half of the Eu–Eu pairs at 6.47 Å and all at 7.30 Å", "energy_meV_per_magnetic_atom": 0.6}, {"order": "spins opposed in half of the Eu–Eu pairs at 6.47 Å and half at 7.30 Å", "energy_meV_per_magnetic_atom": 0.6}, {"order": "spins opposed in all of the Eu–Eu pairs at 6.47 Å and all at 7.30 Å", "energy_meV_per_magnetic_atom": 0.9}]}, "ground_state": {"method": "r²SCAN", "program": "dft", "energy_above_hull_meV_per_atom": 20}, "notes_on_the_results": {"notes": ["By their coarse meshes of k-points, the list's energies can be several meV off.", "The lowest orders that were compared lie within 1 meV per magnetic atom of each other, so in this method the crystal would order only below about 10 K, if at all, unless other pairs of spins couple more strongly.", "Learned potentials relaxed some other structures of this formula and put them higher, and DFT didn't calculate them, so one may still be lower.", "The magnetic order is undecided, since the lowest states are too close to rank with confidence. One of them has opposed spins and no net moment, and the values are for another. The pairs that S bridges at over 140° are Eu–S–Eu at 6.47 Å (162°).", "This is the lowest state found from 11 collinear starts. The list's distances and energies, per Eu, are from rougher runs with fewer k-points, on the structure relaxed from parallel spins. With the full k-points, and relaxed only where that promised a gain, the best other state lies 0.2 meV per Eu higher. The list leaves out further states, from +0.7 up."]}}